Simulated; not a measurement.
{"formula": "CuHg2GaS4", "space_group": "I-4", "property": "piezoelectric response", "method": {"name": "r²SCAN, from the Berry phases and stresses of strained cells, the Born charges and the vibrations at Γ, at 0 K", "program": "dft", "known_error": "In our tests of r²SCAN on three crystals like wurtzite, d₃₃ was 2 to 20% from the measured one, and a soft crystal's coefficients, or those whose electrons' and atoms' parts largely cancel, can be much further off."}, "notes": ["The coefficients are the independent ones of one domain, in Voigt's notation, with x along a and y in the plane of a and b. e is for a held strain, and d for a free crystal.", "The values leave out spin–orbit coupling.", "The remaining notes are on the crystal's structure and ground state.", "The ground state's two gaps alone don't show whether spin–orbit coupling has inverted the bands.", "r²SCAN puts Cu's and Ag's filled d levels too high, so such a compound's gap is typically 0.6 to 1.1 eV too narrow, and can close."], "values": {"largest_longitudinal_e_C_per_m2": null, "largest_longitudinal_d_pC_per_N": null, "largest_shear_d_pC_per_N": null, "size_of_hydrostatic_d_pC_per_N": null, "largest_longitudinal_g_mV_m_per_N": null, "largest_thickness_coupling_k2_percent": null, "largest_shear_thickness_coupling_k2_percent": null, "largest_clamped_film_e31f_C_per_m2": null, "largest_harvesting_figure_GPa": null, "e_C_per_m2": null, "d_pC_per_N": null}, "structure": {"cell": {"a": 5.661, "c": 10.972}, "sites": [["Cu", "2a", 0, 0, 0], ["Hg", "2b", 0, 0, 0.5], ["Hg", "2c", 0, 0.5, 0.25], ["Ga", "2d", 0, 0.5, 0.75], ["S", "8g", 0.2075, 0.2506, 0.8758]], "relaxed_in": "r²SCAN", "starting_structure": "a calculated one from the Alexandria database"}, "ground_state": {"method": "r²SCAN", "program": "dft", "energy_above_hull_meV_per_atom": 17, "magnetic_order": "none"}, "notes_on_the_results": {"notes": ["The numbers that follow are only as calculated, and are too unsure to count as results. In r²SCAN the least direct gap is only 0.18 eV, which is too small for us to rely on the response to a field. The response to a field didn't converge with the k-points. The DFT code puts the error of ε∞ at 1.5.", "Piezoelectric stress coefficients, with x along a and y in the plane of a and b: e₁₄ = −0.44, e₁₅ = 0.03, e₃₁ = −0.03 and e₃₆ = −0.51 C/m². Strain coefficients, for a free crystal, as calculated but too unsure to count: d₁₄ = −13.1, d₁₅ = 0.9, d₃₁ = −1.5 and d₃₆ = −15.0 pC/N.", "Elastic constants, with the atoms free and no field: C₁₁ = 91.3, C₁₂ = 61.9, C₁₃ = 60.5, C₃₃ = 84.8, C₄₄ = 33.4, C₆₆ = 34.1 and C₁₆ = −0.9 GPa.", "The longitudinal e is largest in size along (x, y, z) = (0.58, 0.58, 0.58), at −0.53 C/m². Of that, +0.96 comes from the electrons with the atoms held, and −1.49 from the atoms' shifts.", "A plate's most nearly longitudinal thickness vibration has a coupling k² of up to 1.4%, with the plate's normal along (x, y, z) = (0.58, 0.58, 0.57). Along it, the static permittivity with the cell held is 19.2, and the stiffness against stretching is 115 GPa. A shear thickness vibration's k² is up to 3.6%, with the normal along (x, y, z) = (0.73, 0.00, 0.69). Its motion is along (x, y, z) = (−0.01, 1.00, 0.01), with an e of 0.47 C/m² in size and a stiffness at zero field of 33.8 GPa. The static permittivity along that normal is 19.9.", "In a film that its substrate holds in the plane, the transverse coefficient e₃₁,f, which is the charge on its faces for a stretch in the plane, is up to 0.53 C/m² in size, with the film's normal along (x, y, z) = (0.57, 0.57, 0.59). With that normal, e₃₁,f is +0.53 C/m² for a stretch along (x, y, z) = (−0.45, 0.82, −0.36), against +0.45 for one across that. Of the +0.53, −0.92 comes from the electrons with the atoms held, and +1.45 from the atoms' shifts. The harvesting figure e₃₁,f²/ε is up to 1.6 GPa, with the normal along (x, y, z) = (0.58, 0.58, 0.58), where the film's relative permittivity is 19.6.", "In size, the largest longitudinal d is 7.9 pC/N, along (x, y, z) = (0.58, 0.58, 0.58). The largest voltage coefficient g of a plate with electrodes on its faces, which is d over the free crystal's permittivity, both along its normal, is 44.9 mV m/N, along (x, y, z) = (0.59, 0.59, 0.55). The largest shear coefficient of any cut is 15.3 pC/N in size, with the field along c, and the shear in the plane normal to the field. The crystal isn't polar, so an equal pressure on all sides gives no polarisation."]}, "run_times": {"this_property": ["r²SCAN DFPT Γ-point phonons, permittivity and Born charges with their ground state (8 atoms, 245 k-points): 32 min on 16 vCPUs (AMD EPYC).", "r²SCAN DFPT permittivity and Born charges with their ground state (8 atoms, 864 k-points): 2.7 h on 32 vCPUs (Intel Xeon).", "r²SCAN single point with Berry-phase polarisation (8 atoms, 8×8×8 k-mesh): 62 s on 4 vCPUs (AMD EPYC).", "r²SCAN single point with Berry-phase polarisation, 4 runs (8 atoms, 8×8×8 k-mesh): 19 to 46 s each on 16 vCPUs (AMD EPYC), summing to 2.2 min.", "Together these used 95 vCPU-hours."]}}